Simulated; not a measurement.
{"material": "amorphous Nd₀.₆Al₀.₄O₁.₅ on InAlAs₂", "family": "amorphous insulators on silicon, germanium and other cubic channels", "design": {"channel": "InAlAs2", "host": "Nd", "guest": "Al", "share": 0.4, "nitrogen": 0}, "what": "band alignment of amorphous Nd₀.₆Al₀.₄O₁.₅ and InAlAs₂(001), as the mean of 10 stacks", "method": "A stack is periodic, with two abrupt interfaces on InAlAs₂(001), and has no native oxide, interlayer, hydrogen or fixed charge. Both of the channel's faces end in Al and In. The insulator has just enough extra anions to take the electrons of the faces' cut bonds. The channel is an unstrained, ordered cell of eight atoms, and not a random alloy. The insulator was melted and quenched between the faces by the learned potential PET-MAD, with every mass set to 25 u, under restraints that keep the channel whole, its back bonds free of anions, the anions apart and the film unpolarised. Then r²SCAN relaxed it for up to about eight steps at one k-point, with the channel's inner planes held, and lined up the two sides by the potentials at their atoms. The insulator's edges are medians over 6 cells of the glass alone, which PET-MAD quenched and r²SCAN relaxed. They are from PBE0 with 1/ε∞ of exact exchange, in one snapshot of PET-MAD's zero-point and 300 K vibrations. The channel's edges are HSE06's at r²SCAN's lattice, with the valence edge raised as spin–orbit coupling raises r²SCAN's. The code is our DFT code, but for the channel's lattice and spin–orbit shift and the glass's ε∞, which are VASP's. The optical permittivity is from r²SCAN in VASP.", "check_against_measurements": {"summary": "This method failed its check, against internal photoemission from one group on 12 channels and photoemission from seven groups on silicon. Between channels, a change in the insulator's conduction edge over the channel's valence edge was 0.68 eV off (root mean square), where 0.5 was allowed and predicting no change gives 0.70. A change of insulator was 0.69 eV off for electrons, against 0.64, and 0.87 for holes, against 0.92. Without silica, both were about twice as far off as predicting no change. Against internal photoemission, the conduction edges of insulators other than silica lay 0.5 eV too low on silicon, on average, and 0.5 eV too high on germanium. Barriers for holes were 0.7 eV too high on average, and Al₂O₃'s and HfO₂'s on silicon 0.9 to 2.3 eV too high. Nine of the alloy channels weren't compared, SiGe among them. The channel's gap, which the barrier for electrons subtracts, is unchecked, as are the density, the permittivity and the bonds.", "properties": {}}, "known_limit": "Where our DFT code holds a lanthanide's 4f shell in the core, it uses pslibrary's PAW files with an added f projector. That projector was set by agreement with VASP, so a repeat in VASP isn't wholly independent.", "caveats": ["The potential feels no long-range field, and it sets where the ions near the interface end up, and so the interface's dipole. Melting eight pairs again in r²SCAN moved their mean barriers by up to 0.7 eV, and the standard errors leave that out.", "A stack has a gap if r²SCAN gives it over 0.3 eV at its one k-point. The others are averaged in, and the mean is unsound if they are the majority.", "The learned potential treated Nd as La. DFT has Nd with its 4f shell in the core, so the edges leave out any 4f levels.", "By our own rule, a cell is partly crystallised if its cations' strongest Bragg peak is over half a perfect crystal's. Glassy ones have 0.15 to 0.4 of it, and some lie between.", "The hybrid's gaps of these glasses can miss those of real films by about 2 eV either way. Silica's is 9.9 eV against a measured 8.9 (Afanas'ev and Stesmans, 2000)."], "percent_of_stacks_with_a_gap": 100.0, "channel_gap_ev": 1.361, "values": {"electron_barrier_ev": 1.884, "hole_barrier_ev": 2.581, "insulator_gap_ev": 5.826, "density_g_cm3": 5.481, "optical_permittivity": 3.56}, "standard_errors_of_sampling": {"electron_barrier_ev": 0.102, "hole_barrier_ev": 0.1, "insulator_gap_ev": 0.066, "density_g_cm3": 0.032, "optical_permittivity": 0.02}, "standard_deviation_between_stacks_ev": 0.3, "with_the_glass_edges_from": {"r2scan": {"electron_barrier_ev": 1.269, "hole_barrier_ev": 1.435}, "hse06": {"electron_barrier_ev": 1.556, "hole_barrier_ev": 2.147}, "dielectric_dependent_pbe0_at_rest": {"electron_barrier_ev": 2.0, "hole_barrier_ev": 2.722}}, "partly_crystallised_but_counted_with_the_rest": {"stacks": "0 of 10", "cells_of_the_glass": "0 of 6"}, "definitions": "The barrier for holes is the channel's valence edge less the insulator's, and that for electrons is the insulator's conduction edge less the channel's. By our own rule, the glass's valence edge passes over one filled level for every 20 anions, which in oxides usually puts it 0.2 to 0.7 eV under the highest, and with nitrogen can put it further. Its conduction edge passes over up to as many empty levels that are spread over fewer than ten atoms.", "run_times": ["r²SCAN and HSE06 on the channel's crystal in our DFT code (8 atoms): 322 s on 16 vCPUs (Intel Xeon).", "melt, quench and vibrations of the glass with PET-MAD, 6 runs (100 atoms): 2,372 to 2,527 s each on 4 vCPUs (AMD EPYC).", "r²SCAN relaxation of the glass in our DFT code, 6 runs (100 atoms): 138 to 593 s each on 16 vCPUs (AMD EPYC, Intel Xeon).", "levels of the glass in our DFT code, once with HSE06 and twice with dielectric-dependent PBE0, 6 runs (100 atoms): 225 to 535 s each on 16 vCPUs (AMD EPYC, Intel Xeon).", "melt and quench of the insulator on the channel with PET-MAD, 10 runs (245 atoms): 503 to 3,992 s each on 16 vCPUs (AMD EPYC, Intel Xeon).", "r²SCAN relaxation of the stack in our DFT code, 10 runs (245 atoms): 330 to 932 s each on 16 vCPUs (Intel Xeon)."]}